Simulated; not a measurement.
{"formula": "La2FeO5", "space_group": "Pnma", "property": "orbital make-up of the electronic states", "method": {"name": "r²SCAN+U (U = 2.5 eV on Fe), with Löwdin's projections of the states", "program": "our DFT code", "known_error": "In our tests on eleven compounds of Cr to Ni, VASP's U, which acts on other orbitals than our DFT code's, gave the d states 1 to 9 points more of the valence edge, in one made the lowest empty state another band's, and moved the d states' centre up by up to 0.4 eV and the anion's p down by up to 0.6 in the five where those were compared, while another choice of orbitals often changes a share by 10 to 60% of itself."}, "notes": ["Our DFT code projects the states on free atoms' orbitals, made orthogonal by Löwdin's method, and our own script averages over energy, so counts and shares are approximate.", "A shell's centre is the mean energy of the middle 80% of its filled states, over all its element's atoms, and its marks are the means around their 10% and 90% points. Its count includes its share of the bonds, so a formally empty shell has one too.", "What a shell has below the lowest energy that is counted, as in the 2s bands of N, O and F, is left out, so its count can be short.", "Energies are from the Fermi level, and states are counted down to −12 eV. A shell may have gaps between its marks, so its centre is a mean and needn't be a level. Weight in a distant band can pull a mark far out, and the centre too.", "The U lowers the filled states of the shell that it acts on and raises the empty ones, so these figures depend on its size.", "Densities of states are of both spins, and are converged to about 5%, except beside narrow peaks and in dips. Those at the Fermi level are averaged over about 0.1 eV, so beside a steep edge they take in its tail.", "The rest of the states lies in shells that aren't named, such as most elements' outer s, or in no orbital, as between the atoms. Most metals' empty p shells aren't projected on, so their neighbours' counts and shares take in part of that weight.", "The d shell of La is wide enough to take in part of the neighbours' states, so its weight in the filled states and at the Fermi level can be too high.", "The f shell of La is empty in the free atom, so its count is mixed in from other states, and its weight in the filled states and at the Fermi level depends much on the projection.", "The remaining notes are on the crystal's structure and ground state.", "r²SCAN+U can choose the wrong magnetic order, or give one to a crystal that really has none."], "caution": "The crystal's structure or ground state is in some doubt; see the notes after the results.", "values": {"filled_shells": {"La 5d": {"electrons_per_atom": 1.1, "centre_eV": -2.34, "lower_mark_eV": -4.0, "upper_mark_eV": -1.0}, "La 4f": {"electrons_per_atom": 0.2, "centre_eV": -1.32, "lower_mark_eV": -3.1, "upper_mark_eV": -0.5}, "Fe 3d": {"electrons_per_atom": 5.7, "centre_eV": -5.27, "lower_mark_eV": -6.4, "upper_mark_eV": -1.7}, "O 2p": {"electrons_per_atom": 4.8, "centre_eV": -1.92, "lower_mark_eV": -4.1, "upper_mark_eV": -0.6}}, "states_at_the_fermi_level_per_eV_per_atom": 0.091, "mean_states_per_eV_per_atom_in_ranges_from_the_fermi_level": {"−1.5 to 0 eV": 1.0, "−0.3 to 0 eV": 0.36, "0 to 0.3 eV": 0.043, "0 to 1.5 eV": 0.061}, "shares_at_the_fermi_level_percent": {"O 2p": 76, "Fe 3d": 16, "La 5d": 2, "La 4f": 2, "the rest": 4}, "states_at_the_fermi_level_per_eV_per_atom_of_its_element": {"La 5d": 0.007, "La 4f": 0.006, "Fe 3d": 0.11, "O 2p": 0.11}}, "structure": {"cell": {"a": 10.971, "b": 3.94, "c": 11.225}, "sites": [["La", "4c", 0.0762, 0.25, 0.2113], ["La", "4c", 0.1372, 0.25, 0.5644], ["Fe", "4c", 0.2121, 0.25, 0.8651], ["O", "4c", 0.0549, 0.25, 0.8077], ["O", "4c", 0.2106, 0.25, 0.0251], ["O", "4c", 0.245, 0.25, 0.3694], ["O", "4c", 0.2932, 0.25, 0.7235], ["O", "4c", 0.4817, 0.25, 0.0979]], "relaxed_in": "r²SCAN+U (U = 2.5 eV on Fe)", "starting_structure": "a calculated one from the Alexandria database"}, "ground_state": {"method": "r²SCAN+U", "program": "our DFT code", "energy_above_hull_meV_per_atom": 82, "magnetic_order": "ferromagnetic", "kind_of_order_is_decided_in_this_method": false}, "notes_on_the_results": {"notes": ["Within 1.5 eV of the Fermi level the density of states, per eV and atom and averaged over about 0.1 eV, is highest (1.47) at −0.85 eV. It stays above half of that from −2.18 to −0.38 eV, which reaches beyond those 1.5 eV. Within 1.5 eV of the Fermi level it is lowest (0.046) at +0.15 eV.", "The remaining notes are on the crystal's structure and ground state.", "The magnetic order is undecided, since the lowest states are too close to rank with confidence.", "The electrons with a U may settle in several states, and this is the lowest that a search found in this cell.", "The ground state's Fermi level lies about 1.7 eV below a gap of about 0.6 eV, with 4 holes between them for every 32 atoms.", "The crystal comes out as a metal with its U, which suits insulators: a U favours moments, and an order of charges or orbitals that would open a gap can be missed."]}, "run_times": {"this_property": ["Our DFT code, r²SCAN+U single point with density of states (32 atoms, 144 k-points, 612-point k-mesh for the density of states, spin-polarised): 4.8 min on 16 vCPUs (AMD EPYC)."]}}